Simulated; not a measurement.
{"series": "Ions by the loss of X from P(NH2)X2, in the gas", "what_changes": "the ligand X", "about": "These values are gathered from the members' own records, and the series may have further members that aren't given here. A pair of members is compared in the methods that have both. The methods disagree on it if two put it in opposite orders, each by more than any stated margin, and it's otherwise too close to tell if one is within that margin. Signs are counted likewise. A percentage is null where the mean size is within the margin. Agreement between methods doesn't show that they're right.", "quantities": [{"quantity": "the threshold at 0 K of dissociative attachment, with the electron on what is lost, in eV", "methods_and_checks": ["A threshold is the least energy that an electron has to bring for the parts at rest, with no barrier or resonance calculated, and a negative one means that the step gives out energy. Single points in PySCF, in a triple-zeta basis with diffuse functions (quadruple zeta for CCSD(T)), on ωB97X-D3(BJ) structures, with a shared spin–orbit shift and, unless the value is vertical, zero-point energy. A member may never have been made. Each ion has the lowest form that any start reached. Other isomers weren't searched for, and may lie lower. Thresholds of attachment aren't checked against measurements."], "members": [{"member": "e⁻ + PH2(NH2) → PH(NH2) + H⁻ (X = H)", "note": "PH(NH2) keeps 1 imaginary mode, of up to 79i cm⁻¹, which pushing the atoms that way didn't remove.", "ωB97M-V": 2.42, "PBE0-D3(BJ)": 2.45, "r²SCAN-D4": 2.34, "B2GP-PLYP-D3(BJ)": 2.57, "CCSD(T)": 2.46}, {"member": "e⁻ + P(NH2)(NHtBu)2 → P(NH2)(NHtBu) + NHtBu⁻ (X = NHtBu, tert-butylamido)", "ωB97M-V": 2.54, "PBE0-D3(BJ)": 2.48, "r²SCAN-D4": 2.3, "B2GP-PLYP-D3(BJ)": 2.46}, {"member": "e⁻ + P(NH2)(OtBu)2 → P(NH2)(OtBu) + OtBu⁻ (X = OtBu, tert-butoxo)", "ωB97M-V": 2.14, "PBE0-D3(BJ)": 2.0, "r²SCAN-D4": 1.89, "B2GP-PLYP-D3(BJ)": 2.04}], "agreement": {"margin": 0.05, "all methods": {"on_each_member's_sign": {"agree": 3, "disagree": 0}, "on_each_pair's_order": {"agree": 2, "disagree": 1}}, "PBE0-D3(BJ) against ωB97M-V": {"on_each_member's_sign": {"agree": 3, "disagree": 0}, "on_each_pair's_order": {"agree": 2, "disagree": 0, "too_close_to_tell": 1}, "mean_difference": -0.0567, "mean_absolute_difference_as_percent_of_the_mean_size": 3.2, "mean_absolute_difference_in_changes_between_members_as_percent_of_their_mean_size": 42.5}, "r²SCAN-D4 against ωB97M-V": {"on_each_member's_sign": {"agree": 3, "disagree": 0}, "on_each_pair's_order": {"agree": 2, "disagree": 0, "too_close_to_tell": 1}, "mean_difference": -0.19, "mean_absolute_difference_as_percent_of_the_mean_size": 8.0, "mean_absolute_difference_in_changes_between_members_as_percent_of_their_mean_size": 42.5}, "B2GP-PLYP-D3(BJ) against ωB97M-V": {"on_each_member's_sign": {"agree": 3, "disagree": 0}, "on_each_pair's_order": {"agree": 2, "disagree": 1}, "mean_difference": -0.01, "mean_absolute_difference_as_percent_of_the_mean_size": 4.6, "mean_absolute_difference_in_changes_between_members_as_percent_of_their_mean_size": 62.5}}}, {"quantity": "the threshold at 0 K of dissociative ionisation, in eV", "methods_and_checks": ["A threshold is the least energy that an electron has to bring for the parts at rest, with no barrier or resonance calculated, and a negative one means that the step gives out energy. Single points in PySCF, in a triple-zeta basis with diffuse functions (quadruple zeta for CCSD(T)), on ωB97X-D3(BJ) structures, with a shared spin–orbit shift and, unless the value is vertical, zero-point energy. A member may never have been made. Each ion has the lowest form that any start reached. Other isomers weren't searched for, and may lie lower. The check that follows covers only the members that are marked as within it. On 16 measured thresholds of dissociative ionisation (of halomethanes, three hydrides and three carbonyls), ωB97M-V is off by a mean of 0.25 eV (2.1%), which passes the limit of 3% that was set beforehand, as do its trends."], "members": [{"member": "e⁻ + PH2(NH2) → PH(NH2)⁺ + H + 2 e⁻ (X = H)", "ωB97M-V": 10.47, "PBE0-D3(BJ)": 10.55, "r²SCAN-D4": 10.59, "B2GP-PLYP-D3(BJ)": 10.44, "CCSD(T)": 10.52}, {"member": "e⁻ + P(NH2)(NHtBu)2 → P(NH2)(NHtBu)⁺ + NHtBu + 2 e⁻ (X = NHtBu, tert-butylamido)", "ωB97M-V": 8.73, "PBE0-D3(BJ)": 8.69, "r²SCAN-D4": 8.53, "B2GP-PLYP-D3(BJ)": 8.68}, {"member": "e⁻ + P(NH2)(OtBu)2 → P(NH2)(OtBu)⁺ + OtBu + 2 e⁻ (X = OtBu, tert-butoxo)", "ωB97M-V": 9.68, "PBE0-D3(BJ)": 9.6, "r²SCAN-D4": 9.52, "B2GP-PLYP-D3(BJ)": 9.68}], "agreement": {"margin": 0.05, "all methods": {"on_each_member's_sign": {"agree": 3, "disagree": 0}, "on_each_pair's_order": {"agree": 3, "disagree": 0}}, "PBE0-D3(BJ) against ωB97M-V": {"on_each_member's_sign": {"agree": 3, "disagree": 0}, "on_each_pair's_order": {"agree": 3, "disagree": 0}, "mean_difference": -0.0133, "mean_absolute_difference_as_percent_of_the_mean_size": 0.7, "mean_absolute_difference_in_changes_between_members_as_percent_of_their_mean_size": 9.2}, "r²SCAN-D4 against ωB97M-V": {"on_each_member's_sign": {"agree": 3, "disagree": 0}, "on_each_pair's_order": {"agree": 3, "disagree": 0}, "mean_difference": -0.08, "mean_absolute_difference_as_percent_of_the_mean_size": 1.7, "mean_absolute_difference_in_changes_between_members_as_percent_of_their_mean_size": 18.4}, "B2GP-PLYP-D3(BJ) against ωB97M-V": {"on_each_member's_sign": {"agree": 3, "disagree": 0}, "on_each_pair's_order": {"agree": 3, "disagree": 0}, "mean_difference": -0.0267, "mean_absolute_difference_as_percent_of_the_mean_size": 0.3, "mean_absolute_difference_in_changes_between_members_as_percent_of_their_mean_size": 2.9}}}, {"quantity": "the threshold at 0 K of dissociative attachment, with the electron on what remains, in eV", "methods_and_checks": ["A threshold is the least energy that an electron has to bring for the parts at rest, with no barrier or resonance calculated, and a negative one means that the step gives out energy. Single points in PySCF, in a triple-zeta basis with diffuse functions (quadruple zeta for CCSD(T)), on ωB97X-D3(BJ) structures, with a shared spin–orbit shift and, unless the value is vertical, zero-point energy. A member may never have been made. Each ion has the lowest form that any start reached. Other isomers weren't searched for, and may lie lower. Thresholds of attachment aren't checked against measurements."], "members": [{"member": "e⁻ + PH2(NH2) → PH(NH2)⁻ + H (X = H)", "ωB97M-V": 2.63, "PBE0-D3(BJ)": 2.59, "r²SCAN-D4": 2.6, "B2GP-PLYP-D3(BJ)": 2.63, "CCSD(T)": 2.6}, {"member": "e⁻ + P(NH2)(NHtBu)2 → P(NH2)(NHtBu)⁻ + NHtBu (X = NHtBu, tert-butylamido)", "ωB97M-V": 2.79, "PBE0-D3(BJ)": 2.71, "r²SCAN-D4": 2.56, "B2GP-PLYP-D3(BJ)": 2.79}, {"member": "e⁻ + P(NH2)(OtBu)2 → P(NH2)(OtBu)⁻ + OtBu (X = OtBu, tert-butoxo)", "ωB97M-V": 3.38, "PBE0-D3(BJ)": 3.24, "r²SCAN-D4": 3.19, "B2GP-PLYP-D3(BJ)": 3.43}], "agreement": {"margin": 0.05, "all methods": {"on_each_member's_sign": {"agree": 3, "disagree": 0}, "on_each_pair's_order": {"agree": 2, "disagree": 0, "too_close_to_tell": 1}}, "PBE0-D3(BJ) against ωB97M-V": {"on_each_member's_sign": {"agree": 3, "disagree": 0}, "on_each_pair's_order": {"agree": 3, "disagree": 0}, "mean_difference": -0.0867, "mean_absolute_difference_as_percent_of_the_mean_size": 3.0, "mean_absolute_difference_in_changes_between_members_as_percent_of_their_mean_size": 13.3}, "r²SCAN-D4 against ωB97M-V": {"on_each_member's_sign": {"agree": 3, "disagree": 0}, "on_each_pair's_order": {"agree": 2, "disagree": 0, "too_close_to_tell": 1}, "mean_difference": -0.15, "mean_absolute_difference_as_percent_of_the_mean_size": 5.1, "mean_absolute_difference_in_changes_between_members_as_percent_of_their_mean_size": 26.7}, "B2GP-PLYP-D3(BJ) against ωB97M-V": {"on_each_member's_sign": {"agree": 3, "disagree": 0}, "on_each_pair's_order": {"agree": 3, "disagree": 0}, "mean_difference": 0.0167, "mean_absolute_difference_as_percent_of_the_mean_size": 0.6, "mean_absolute_difference_in_changes_between_members_as_percent_of_their_mean_size": 6.7}}}]}